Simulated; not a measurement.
{"formula": "Ba3Pd4Sn2", "space_group": "C2/m", "property": "relaxed structure and formation energy", "method": {"name": "r²SCAN", "program": "dft", "known_error": "On alloys and other crystals with few anions or none in our tests, it missed measured formation enthalpies by 0.05 eV per atom and volumes by 1.5% on average. Its competing phases and elements may have used any of our builds. Put on one zero, their energies agreed within 0.13 meV per atom in nine of ten, but about one magnetic run in fifty ended in another state."}, "notes": ["A learned potential took the relaxation's first steps, and DFT finished it. No distortion of lower symmetry was looked for, except any that an order of spins or orbitals brings, so the crystal may be unstable against one.", "The values with spin–orbit coupling rest on a further run, with no atom moved. All the others leave it out.", "The hull is built from a list of measured and predicted phases of these elements, in the same method. Most of those were relaxed by a learned potential and then loosely by DFT, which in a few left the potential's cell as it was.", "In our tests the cohesive energies of 22 transition metals missed by 0.4 eV per atom on average, and a compound carries its elements' errors in proportion.", "The states at the Fermi level are averaged over about 0.1 eV.", "A label such as Ba1 counts that element's sites, in the structure's order.", "The formation energy is relative to bcc Ba, fcc Pd (ferromagnetic in r²SCAN, unlike the real metal; the moments lower that metal by about 10 meV per Pd atom) and grey Sn.", "Our list of phases has no other structure of this formula, so none was compared.", "r²SCAN puts grey tin, the reference for Sn, about 0.1 eV per atom too far below white tin, the metal (against the real difference in Mehl et al., arXiv:2010.07168). So a metal's formation energy can be about 0.1 eV too high for each Sn atom, as our fit to measured intermetallics also finds, with a wide scatter. That changes its energy above the hull only where elemental Sn is a competing phase."], "structure": {"cell": {"a": 11.664, "b": 4.693, "c": 9.156, "beta": 101.25}, "sites": [["Ba", "2a", 0, 0, 0], ["Ba", "4i", 0.3751, 0, 0.6139], ["Pd", "4i", 0.0856, 0, 0.6408], ["Pd", "4i", 0.2594, 0, 0.9141], ["Sn", "4i", 0.321, 0, 0.2145]], "relaxed_in": "r²SCAN", "before_relaxation": {"source": "a calculated one from the Alexandria database", "space_group": "C2/m", "cell": {"a": 11.802, "b": 4.689, "c": 9.288, "beta": 101.35}, "sites": [["Ba", "2a", 0, 0, 0], ["Ba", "4i", 0.3752, 0, 0.6146], ["Pd", "4i", 0.0846, 0, 0.6388], ["Pd", "4i", 0.2609, 0, 0.9144], ["Sn", "4i", 0.3216, 0, 0.2149]]}}, "values": {"formation_energy_eV_per_atom": -0.723, "energy_above_hull_meV_per_atom": 46, "cohesive_energy_eV_per_atom": 3.95, "band_gap_eV": 0.0, "states_at_fermi_level_per_eV_per_atom": 0.62, "unenhanced_sommerfeld_coefficient_mJ_per_K2_per_mol_of_atoms": 1.47, "density_g_per_cm3": 7.26, "volume_Å3_per_atom": 27.31, "magnetic_order": "none", "formation_energy_with_spin_orbit_eV_per_atom": -0.72, "band_gap_with_spin_orbit_eV": 0.0, "states_at_fermi_level_with_spin_orbit_per_eV_per_atom": 0.63, "dimensions_of_bonding": 3, "is_polar": false, "nearest_neighbours_Å": {"Pd–Sn": 2.7, "Ba–Pd": 3.27}, "neighbours": {"Ba1": "8 Pd (2 at 3.27 and 6 at 3.62 Å), 6 Sn (2 at 3.87 and 4 at 3.91 Å) and 4 Ba at 4.26 Å", "Ba2": "6 Pd at 3.29 to 3.43 Å, 4 Sn (2 at 3.59 and 2 at 3.82 Å) and 5 Ba (1 at 3.90, 2 at 4.00 and 2 at 4.26 Å)", "Pd1": "2 Sn at 2.81 Å, 2 Pd at 2.90 and 2.94 Å and 6 Ba at 3.37 to 3.62 Å", "Pd2": "3 Sn (1 at 2.70 and 2 at 2.71 Å), 3 Pd (2 at 2.86 and 1 at 2.90 Å) and 4 Ba (1 at 3.27, 1 at 3.29 and 2 at 3.62 Å)", "Sn": "5 Pd (1 at 2.70, 2 at 2.71 and 2 at 2.81 Å) and 7 Ba at 3.59 to 3.91 Å [icosahedron]"}, "lowest_mixture_of_other_formulas": [{"formula": "BaPdSn", "space_group": "P2_1/c", "share_of_atoms": 0.667, "formation_energy_eV_per_atom": -0.83, "structure_is_from": "OQMD"}, {"formula": "BaPd2", "space_group": "Fd-3m", "share_of_atoms": 0.333, "formation_energy_eV_per_atom": -0.648, "structure_is_from": "the Materials Project"}], "energy_above_that_mixture_meV_per_atom": 46}, "notes_on_the_results": {"notes": ["The relaxed crystal is itself among the listed phases, one from Alexandria.", "No lower state came from starting with parallel or opposed spins."]}, "run_times": {"relaxation_and_ground_state": ["The learned potential PET-MAD, first guess at the structure, which DFT may not use (9 atoms): 17 s on 4 vCPUs (Intel Xeon).", "r²SCAN single point, 3 runs (9 atoms): from 17 s (160 k-points, light settings) to 24 s (162 k-points, light settings) on 4 vCPUs (AMD EPYC), summing to 63 s.", "r²SCAN single point, 9 runs: from 8 s (9 atoms, 162 k-points, spin-polarised, light settings) to 18 s (18 atoms, 80 k-points, spin-polarised, light settings) on 16 vCPUs, summing to 2.0 min.", "r²SCAN relaxation (9 atoms, 180 k-points, 5 steps): 14 s on 16 vCPUs (AMD EPYC).", "r²SCAN single point with band energies (9 atoms, 200 k-points, bands at 241 k-points): 15 s on 16 vCPUs (AMD EPYC).", "r²SCAN single point with density of states (9 atoms, 100 k-points, 800-point k-mesh for the density of states): 11 s on 16 vCPUs (AMD EPYC).", "r²SCAN+SOC single point with density of states (9 atoms, 100 k-points, 800-point k-mesh for the density of states): 40 s on 16 vCPUs (AMD EPYC).", "Together these used 59 vCPU-minutes."]}}